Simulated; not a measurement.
{"formula": "Ni3SnS4", "space_group": "C2", "property": "plasma frequency and Fermi velocity", "method": {"name": "r²SCAN", "program": "The DFT code and BoltzTraP2 26.3.1", "known_error": "In our tests on 28 metals, its plasma frequencies missed the measured ones by 13% in the median and were mostly too high, most of all in the magnets Fe and FeSn, at 1.7 and 2.6 times the measured."}, "notes": ["BoltzTraP2 interpolated the bands from 614 irreducible k-points. The sums over the Fermi surface are at 300 K, without spin–orbit coupling. The plasma frequency is Drude's, unscreened. All electrons are taken to have one mean free path λ, which isn't calculated. Correlations that make electrons heavier are left out.", "These are the figures of the magnetic order that is given, and can change much with that order."], "caution": "Some of these results are doubtful; see the notes after them.", "values": {"plasma_frequency_eV": 0.4, "rms_fermi_velocity_1e5_m_per_s": 1.05, "resistivity_times_mean_free_path_1e-16_ohm_m2": 351, "lowest_plasma_frequency_eV": 0.3, "highest_plasma_frequency_eV": 0.48, "resistivity_times_mean_free_path_along_best_axis_1e-16_ohm_m2": 264, "resistivity_times_mean_free_path_along_worst_axis_1e-16_ohm_m2": 512}, "structure": {"cell": {"a": 11.624, "b": 5.326, "c": 5.236, "beta": 116.05}, "sites": [["Ni", "2a", 0, 0, 0], ["Ni", "4c", 0.2389, 0.0097, 0.7422], ["Sn", "2b", 0, 0.5023, 0.5], ["S", "4c", 0.135, 0.7664, 0.9124], ["S", "4c", 0.1358, 0.2397, 0.3514]], "relaxed_in": "r²SCAN", "starting_structure": "a calculated one from the Open Quantum Materials Database"}, "ground_state": {"method": "r²SCAN", "program": "dft", "energy_above_hull_meV_per_atom": 92, "magnetic_order": "antiferromagnetic", "kind_of_order_is_decided_in_this_method": false}, "notes_on_the_results": {"notes": ["The plasma frequency is 0.48 eV at 21° from [101], 0.39 at 22° from c and 0.30 along b, with a root mean square of 0.40. On their own k-mesh, these sums have 0.099 states per eV and atom at the Fermi level.", "The resistivity times λ is 264 × 10⁻¹⁶ Ω m² at 28° from [101], 357 at 16° from [10−1] and 512 along b, with a harmonic mean of 351.", "In this method it has few carriers, whose number rests on a slight overlap of the bands, so these figures are only rough.", "The remaining notes are on the crystal's structure and ground state.", "The crystal's relaxation began in space group I-42m with 8 atoms in the primitive cell, and didn't keep that symmetry.", "The magnetic order is undecided, since the lowest states are too close to rank with confidence. DFT often gives a metal weak moments that the real one lacks, so this one's may not be real.", "The ground state's bands, in r²SCAN, touch or overlap only slightly, and that functional can close a real gap."]}, "run_times": {"this_property": ["r²SCAN single point with band energies, 6 runs (16 atoms, 300 k-points, spin-polarised): from 67 s (bands at 82 k-points) to 2.1 min (bands at 320 k-points) on 16 vCPUs (AMD EPYC), summing to 11 min.", "BoltzTraP2, band interpolation and Boltzmann transport, 3 runs (16 atoms, 16 bands): from 3 s (82 irreducible k-points) to 4 s (614 irreducible k-points) on 4 vCPUs (Intel Xeon), summing to 11 s.", "Together these used 3.0 vCPU-hours."]}}